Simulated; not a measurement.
{"material": "amorphous B₃₆N₂₇H₂₁Si₁₆ at 2.786 g/cm³", "nominal_atomic_percent": {"B": 36.0, "H": 21.0, "N": 27.0, "Si": 16.0}, "how_its_cells_were_made": "Learned potentials (NEPs) cooled 6 melts of about 118 atoms (starting temperature 3400 to 4000 K) at 7.3 to 8.8 K/ps, at the stated density. Of several coolings of each, the amorphous one of lowest energy was annealed by the learned potential PET-MAD. The amorphous ones were 6 from NEP89. VASP, in r²SCAN+rVV10 without spin, then relaxed each glass's atoms at 0 K. Springs hindered gas molecules from forming while it was hot. The density is an input. So fast a quench leaves far more dangling bonds than a real film has, and the composition may really crystallise or unmix.", "cell": "Number 5 of 6. One cell's values scatter about the glass's.", "atoms_in_the_cell": {"B": 43, "H": 25, "N": 32, "Si": 19}, "structure": {"method": "A learned potential's quench, last relaxed in r²SCAN+rVV10 by our DFT code.", "cubic_cell_side_angstrom": 9.573, "positions_angstrom": {"B": [[9.07, 3.15, 3.75], [8.31, 3.05, 2.1], [1.16, 7.02, 6.11], [6.26, 5.24, 4.95], [8.55, 5.39, 5.66], [5.84, 8.35, 7.82], [4.72, 6.49, 4.76], [1.38, 5.38, 1.81], [3.54, 6.94, 3.73], [8.19, 1.85, 6.71], [9.07, 7.16, 5.44], [7.95, 4.21, 3.34], [4.16, 6.32, 2.21], [6.3, 8.81, 1.71], [6.67, 8.17, 5.35], [2.99, 5.32, 1.27], [2.11, 1.3, 8.33], [2.81, 5.45, 2.99], [2.01, 8.04, 1.24], [0.66, 6.89, 1.74], [3.39, 7.93, 2.41], [8.79, 9.52, 6.09], [9.5, 4.69, 4.21], [6.06, 1.42, 7.98], [8.94, 6.21, 4.05], [2.64, 2.36, 6.86], [2.23, 6.24, 4.54], [9.0, 8.1, 8.45], [5.06, 6.0, 8.38], [4.64, 2.29, 5.46], [3.4, 7.1, 0.89], [9.49, 6.2, 6.88], [0.29, 0.4, 2.72], [0.95, 5.87, 3.39], [1.05, 2.55, 7.9], [1.82, 6.45, 0.51], [5.16, 1.05, 0.49], [4.08, 0.27, 6.73], [3.41, 7.66, 7.24], [9.57, 2.0, 2.62], [0.88, 7.24, 4.43], [9.24, 1.22, 7.98], [4.34, 9.22, 2.28]], "H": [[7.85, 0.79, 6.02], [0.91, 2.8, 2.04], [1.3, 7.89, 2.3], [5.57, 2.84, 4.95], [2.7, 4.36, 7.81], [4.89, 5.91, 9.56], [0.73, 4.43, 1.56], [2.78, 9.34, 4.58], [6.07, 6.61, 6.32], [8.03, 6.55, 3.42], [5.33, 8.49, 2.45], [5.42, 2.4, 2.82], [8.61, 2.58, 5.88], [0.21, 9.54, 1.63], [5.98, 3.98, 3.41], [0.74, 4.52, 8.63], [1.49, 6.23, 8.97], [4.51, 0.25, 3.48], [3.99, 7.65, 0.03], [6.01, 8.14, 0.76], [2.38, 3.81, 9.49], [6.46, 8.56, 6.48], [6.65, 3.67, 0.9], [7.96, 3.04, 4.33], [2.98, 6.11, 8.27]], "N": [[0.67, 3.54, 8.91], [5.71, 3.99, 1.09], [3.81, 3.0, 6.4], [9.31, 9.22, 7.52], [0.57, 0.47, 5.44], [6.59, 4.81, 3.48], [6.85, 2.25, 7.17], [8.99, 6.72, 8.16], [5.2, 4.49, 7.91], [7.25, 4.74, 5.91], [7.41, 8.29, 2.52], [6.45, 0.72, 1.22], [7.74, 4.34, 8.65], [2.45, 5.06, 5.51], [6.49, 0.03, 8.27], [6.22, 6.91, 8.1], [4.43, 8.62, 7.37], [6.05, 6.82, 5.29], [8.48, 8.46, 0.13], [2.06, 7.93, 6.86], [4.89, 0.9, 5.78], [2.76, 0.88, 6.94], [7.37, 6.1, 1.01], [3.16, 3.85, 0.6], [1.23, 2.94, 6.42], [5.08, 1.94, 8.93], [3.76, 6.32, 7.64], [4.75, 5.04, 5.15], [4.07, 0.49, 1.12], [8.65, 1.55, 9.28], [7.05, 0.95, 3.91], [8.2, 8.41, 5.24]], "Si": [[1.38, 9.45, 6.88], [8.23, 9.29, 3.6], [6.79, 3.93, 7.31], [2.36, 0.4, 0.54], [0.89, 4.63, 6.04], [7.59, 0.29, 9.54], [0.95, 2.1, 4.81], [8.71, 3.25, 0.09], [7.57, 6.06, 8.87], [6.78, 1.89, 2.51], [3.76, 4.69, 6.77], [8.4, 7.38, 1.47], [1.43, 9.07, 4.03], [2.39, 2.39, 1.69], [5.97, 5.53, 1.83], [3.06, 2.04, 3.83], [3.37, 4.18, 4.27], [4.74, 3.57, 9.35], [5.73, 0.09, 4.57]]}}, "density": {"method": "It's an input.", "g_per_cm3": 2.79}, "pressure": {"method": "The static pressure at that density, in r²SCAN+rVV10 by our DFT code.", "known_error": "It was within 1.5 GPa of VASP's in 19 films. It depends on the quench, and isn't a prediction of a deposited film's stress.", "caution": "Some of these results are doubtful; see the notes after them.", "gpa": 16.6, "notes_on_the_results": {"caution": ["At this density the quenched network is strongly compressed, so the values below aren't those of a film that is free of stress."]}}, "thermal_conductivity": {"method": "Calculated by the harmonic theory of Allen and Feldman, in r²SCAN+rVV10 without spin, by our plane-wave PAW DFT code. That relaxed the cell's atoms again at its volume, to 0.003 eV/Å, and found its force constants by perturbation theory, at 500 eV and the k-point (¼, ¼, ¼). They were interpolated to 4×4×4 wavevectors, with the long-ranged forces of the Born charges. A mode's diffusivity sums its couplings to the others by the heat flux, and we gave that sum's delta function a Gaussian's standard deviation of 2 meV, which is four spacings of the lower half of the modes. The modes have Bose–Einstein statistics, and the structure is frozen at every temperature. Anharmonicity, the long free paths of sound waves, any electrons' heat and a film's interfaces are left out.", "known_error": "It failed its check, and can read far too low. For 17 films of silicon nitride, silicon and carbon at room temperature, it gave a median 0.7 of the measured value, and 0.4 to 1.0 for eight in ten. It told them apart no better than one constant does. Hydrogenated silicon came out at a third of the measured value, and a bulk diamond-like carbon at under a tenth. Three carbon films read 0.8 to 1.5 at room temperature, and 0.4 to 0.9 at 100 K.", "cautions": ["Some of these results are doubtful; see the notes after them."], "at_300_k_w_per_m_k": 1.24, "along_x_y_and_z_at_300_k_w_per_m_k": [1.28, 1.38, 1.07], "by_temperature_w_per_m_k": {"100 K": 0.421, "150 K": 0.7, "200 K": 0.927, "250 K": 1.1, "300 K": 1.24, "400 K": 1.43, "500 K": 1.54, "600 K": 1.62}, "notes_on_the_results": {"cautions": ["In this cell, halving or doubling the Gaussian changes the value at 100 K by 22%."]}}, "dielectric_response": {"method": "Perturbation theory in r²SCAN+rVV10 by our DFT code, on a shifted 2×2×2 mesh, with the ions' part from the harmonic modes at Γ. One soft mode can dominate that part in a cell.", "known_error": "These weren't checked against measurements, and defect levels in a quenched cell's gap can inflate them. In 16 cells the electronic constant was a median 7% above that of a method in VASP, and the static one 11%.", "electronic_dielectric_constant": 6.73, "static_dielectric_constant": 11.1, "mean_born_charges_e": {"B": 0.74, "H": -0.19, "N": -2.54, "Si": 2.86}}, "run_times": ["r²SCAN+rVV10 relaxation, perturbation theory with a field and Allen–Feldman sums in our DFT code (119 atoms): 510 s on 16 vCPUs (AMD EPYC)."]}